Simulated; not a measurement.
{"material": "amorphous SiO₂/largely crystalline HfO₂ with an oxide layer of 75% Ca and 25% W", "family": "dipole layers between amorphous silica and largely crystalline hafnia", "design": {"dopant": "W", "codopant": "Ca", "share": 75}, "added_cations_1e14_per_cm2": {"Ca": 5.44, "W": 1.81}, "method": "Learned potentials made this structure. NEP89 quenched the two films, and PET-MAD relaxed them, and then, with every mass set to 25 u, melted the middle of the stack at 5000 K, held it at 3200 K for 4.5 ps, cooled it to 1400 K in 9 ps and then to 100 K, and relaxed it. r²SCAN at 500 eV (PAW, Γ point, dipole correction) then relaxed it for up to 12 steps, towards 0.12 eV/Å. Atoms tagged 0 stayed where the potentials put them, and those tagged 2 moved as one body. The undoped stacks' and crystalline oxides' values were calculated beforehand in the DFT code, with the same PAW files. A threshold shift is the vacuum step of a blank, which is the same stack with a layer of HfO₂, less this stack's.", "check_against_measurements": "This method missed its check: for six elements, differences between mean shifts were 0.32 V off, where 0.25 was allowed and predicting no change gives 0.44. That supports a large change's direction, and not its size. The other quantities are unchecked. No measured shift was compared for Ca. No measured shift was compared for W.", "limits": "There is no silicon channel, gate metal or fixed charge, and the layer was put at the interface by hand. The potentials have no explicit long-range electrostatics. PET-MAD's energies favour large dipoles more than r²SCAN's do, so it probably exaggerates differences between layers. The slab's free faces can set its gap. The melt's height is fixed by an assumed volume for each oxide, which the added thickness mostly repeats.", "note": "This is one small glass. Its step scatters from glass to glass by 0.6 to 1.2 V, depending on the layer, so only the mean of many is a prediction. A state's shares are as the DFT code divides it among the atoms, and another division would give other shares.", "zero_of_the_shifts": "The blank only adds HfO₂ to HfO₂, which should shift nothing, yet its vacuum step lies 0.26 ± 0.05 V from that of the stack with no layer, for an unknown cause. So the zero of these shifts is unsure by about that much, and those from the blank were mostly more negative than the measured ones.", "threshold_shift_of_all_cells_V": {"mean": -0.67, "standard_error": 0.084, "cells": 128, "mean_from_the_stack_with_no_layer": -0.406}, "r2SCAN": {"vacuum_step_hafnia_less_silica_eV": -0.232, "slab_gap_eV": 2.319, "highest_filled_state_shares": {"O": 0.92, "Si": 0.0, "Hf": 0.04, "Ca": 0.02, "W": 0.01}, "lowest_empty_state_shares": {"O": 0.36, "Si": 0.01, "Hf": 0.05, "Ca": 0.01, "W": 0.57}, "threshold_shift_V": -1.609, "largest_force_left_eV_per_angstrom": 0.063, "dopants": {"Ca": {"effective_coordination_number": 4.56, "oxygen_bond_angstrom": 2.346, "share_of_its_oxygens_on_Si": 0.33, "share_of_its_oxygens_on_Hf": 0.74}, "W": {"effective_coordination_number": 4.76, "oxygen_bond_angstrom": 1.848, "share_of_its_oxygens_on_Si": 0.1, "share_of_its_oxygens_on_Hf": 0.8}}, "Si_O_Si_bridges": 42, "oxygens_on_one_Si": 12, "O_O_bonds": 0}, "structure_from_the_learned_potentials": {"cell_angstrom": [10.5, 10.5, 29.0], "elements": "O Si O Si O O Si Si O Si O Si O O O O Si O O O O Si Si O O O Si O O O O O Si O O O O Si O O O O Si O O Si Si Si O O O Si O O Si O O O O O O Si Si O O O O O Si Si Si Si O Hf O O Hf O O O Hf Hf O O O Hf O Hf O Hf O O Hf O O O O Hf O O O O O Hf Hf O O Hf Hf O O Hf Hf O Hf O O Hf O O O O O O O O Hf O Hf O Hf O O O O O O Hf O O O Hf Hf Hf Ca O O O Ca O O O O O W Ca O Ca W O O O Ca Ca", "tags": "00111000011111000101011110011001010101110110101111110011011000000000001111222222211212111121222212111111212122222222212111122221112212121111211111111111111111111111", "positions_angstrom": [[10.264, 2.8, 5.317], [2.263, 7.018, 6.861], [5.126, 5.293, 12.232], [7.003, 1.965, 11.636], [6.381, 5.765, 9.811], [3.798, 2.827, 8.106], [10.419, 5.594, 7.357], [8.931, 3.667, 5.826], [3.517, 6.931, 5.858], [5.8, 4.694, 10.897], [2.276, 4.83, 9.513], [3.263, 3.505, 9.492], [10.467, 7.895, 12.748], [4.398, 10.164, 10.418], [2.628, 7.058, 8.442], [5.298, 7.05, 7.682], [6.586, 6.3, 8.274], [8.624, 1.838, 12.075], [7.691, 7.498, 8.339], [8.535, 7.368, 10.982], [1.378, 5.684, 6.678], [9.698, 2.915, 11.455], [2.259, 10.233, 13.866], [9.402, 2.576, 9.894], [0.615, 2.437, 12.08], [4.754, 1.205, 6.165], [3.985, 2.627, 6.502], [6.603, 1.168, 10.3], [9.525, 4.441, 11.907], [5.816, 10.239, 8.135], [1.142, 0.468, 5.947], [2.497, 8.916, 12.953], [9.658, 3.0, 8.387], [2.483, 0.884, 12.657], [2.437, 2.69, 5.953], [3.108, 3.514, 12.756], [10.167, 6.987, 8.133], [8.864, 7.707, 12.562], [2.575, 2.344, 10.427], [6.323, 1.502, 13.011], [7.506, 3.908, 5.039], [1.031, 7.798, 10.042], [5.815, 10.321, 9.772], [3.308, 9.922, 7.257], [8.41, 6.364, 13.365], [5.055, 7.336, 6.095], [0.148, 8.45, 8.835], [8.033, 8.262, 9.748], [7.107, 5.955, 16.994], [8.468, 3.911, 14.252], [9.311, 9.197, 9.318], [4.221, 4.585, 13.421], [1.452, 8.335, 6.353], [1.031, 9.946, 8.354], [2.152, 6.452, 9.904], [4.651, 3.894, 10.143], [5.306, 8.948, 5.871], [2.608, 6.564, 11.424], [6.785, 9.108, 10.258], [5.923, 6.235, 5.229], [10.247, 4.506, 8.539], [1.723, 9.815, 6.932], [6.281, 4.722, 5.8], [6.855, 5.044, 7.29], [4.933, 3.802, 5.872], [8.547, 2.899, 7.208], [9.44, 5.187, 6.135], [0.447, 2.175, 7.802], [0.943, 2.064, 6.232], [4.836, 10.209, 6.83], [2.252, 2.374, 12.034], [9.324, 5.028, 13.452], [4.452, 8.97, 17.065], [2.525, 0.181, 19.635], [0.602, 6.399, 23.897], [0.597, 8.84, 23.959], [9.351, 2.453, 23.536], [2.348, 6.448, 21.939], [4.097, 6.398, 23.896], [2.349, 1.2, 21.955], [2.348, 7.694, 23.528], [2.195, 6.904, 19.546], [7.141, 2.88, 16.678], [9.348, 9.173, 22.146], [2.251, 6.939, 17.589], [5.85, 2.452, 23.536], [1.87, 3.976, 17.619], [5.97, 1.521, 19.858], [5.062, 7.84, 14.709], [9.439, 6.264, 19.813], [5.845, 6.452, 21.938], [0.625, 5.183, 20.329], [0.601, 5.035, 22.42], [2.348, 3.918, 22.139], [7.599, 8.841, 23.961], [0.599, 3.597, 23.955], [7.473, 0.064, 20.336], [9.348, 7.696, 23.529], [9.352, 5.129, 18.12], [2.504, 0.058, 17.663], [0.321, 7.608, 19.391], [3.448, 10.486, 14.971], [5.829, 0.608, 15.651], [7.56, 4.108, 18.357], [4.099, 10.287, 22.437], [4.439, 0.134, 20.338], [9.351, 6.448, 21.942], [1.686, 6.977, 13.317], [7.6, 10.288, 22.439], [5.85, 3.923, 22.141], [7.6, 1.155, 23.914], [2.349, 2.45, 23.537], [0.599, 10.287, 22.437], [9.352, 3.918, 22.137], [7.602, 5.035, 22.418], [0.602, 1.153, 23.913], [4.097, 8.839, 23.957], [9.382, 0.8, 19.71], [4.1, 1.153, 23.912], [3.294, 5.706, 14.152], [7.268, 8.973, 16.572], [7.751, 5.011, 20.197], [0.63, 10.366, 20.29], [5.85, 9.177, 22.149], [7.602, 3.598, 23.951], [5.849, 1.204, 21.955], [5.848, 7.695, 23.528], [0.886, 10.331, 14.66], [7.584, 0.783, 16.986], [10.464, 2.404, 19.435], [4.098, 5.034, 22.42], [2.348, 9.173, 22.146], [3.279, 5.049, 19.633], [9.35, 1.199, 21.956], [8.004, 7.686, 18.962], [7.597, 6.4, 23.892], [3.187, 8.586, 19.667], [1.522, 3.524, 19.485], [2.995, 2.196, 19.468], [8.247, 1.09, 15.145], [4.098, 3.596, 23.953], [6.936, 2.726, 14.673], [3.816, 7.084, 15.907], [3.952, 3.948, 17.95], [9.49, 0.207, 13.592], [5.643, 3.416, 19.05], [7.849, 2.13, 18.96], [6.892, 3.567, 11.328], [5.43, 8.815, 19.298], [5.256, 3.782, 14.358], [9.246, 0.036, 17.858], [4.465, 5.412, 16.829], [0.296, 5.424, 14.05], [5.79, 0.424, 18.154], [8.02, 7.478, 17.166], [6.062, 9.56, 13.911], [8.104, 9.021, 13.087], [2.434, 9.697, 10.803], [4.253, 0.288, 16.625], [1.913, 7.582, 15.196], [4.048, 2.075, 16.955], [9.671, 7.455, 16.489], [0.91, 9.044, 16.77], [0.683, 5.603, 16.457]]}, "structure_after_r2SCAN": {"cell_angstrom": [10.5, 10.5, 29.0], "elements": "O Si O Si O O Si Si O Si O Si O O O O Si O O O O Si Si O O O Si O O O O O Si O O O O Si O O O O Si O O Si Si Si O O O Si O O Si O O O O O O Si Si O O O O O Si Si Si Si O Hf O O Hf O O O Hf Hf O O O Hf O Hf O Hf O O Hf O O O O Hf O O O O O Hf Hf O O Hf Hf O O Hf Hf O Hf O O Hf O O O O O O O O Hf O Hf O Hf O O O O O O Hf O O O Hf Hf Hf Ca O O O Ca O O O O O W Ca O Ca W O O O Ca Ca", "tags": "00111000011111000101011110011001010101110110101111110011011000000000001111222222211212111121222212111111212122222222212111122221112212121111211111111111111111111111", "positions_angstrom": [[10.264, 2.8, 5.317], [2.263, 7.018, 6.861], [5.082, 5.338, 12.2], [6.972, 1.995, 11.572], [6.349, 5.781, 9.799], [3.798, 2.827, 8.106], [10.419, 5.594, 7.357], [8.931, 3.667, 5.826], [3.517, 6.931, 5.858], [5.765, 4.716, 10.887], [2.258, 4.838, 9.474], [3.239, 3.515, 9.478], [10.424, 7.94, 12.703], [4.416, 10.223, 10.416], [2.628, 7.058, 8.442], [5.298, 7.05, 7.682], [6.586, 6.3, 8.274], [8.579, 1.854, 12.047], [7.691, 7.498, 8.339], [8.53, 7.366, 10.943], [1.378, 5.684, 6.678], [9.667, 2.919, 11.442], [2.257, 10.248, 13.783], [9.397, 2.558, 9.881], [0.577, 2.413, 12.057], [4.754, 1.205, 6.165], [3.985, 2.627, 6.502], [6.627, 1.218, 10.208], [9.524, 4.457, 11.853], [5.816, 10.239, 8.135], [1.142, 0.468, 5.947], [2.442, 8.96, 12.813], [9.658, 3.0, 8.387], [2.499, 0.922, 12.599], [2.437, 2.69, 5.953], [3.03, 3.582, 12.684], [10.167, 6.987, 8.133], [8.828, 7.731, 12.524], [2.526, 2.35, 10.384], [6.238, 1.514, 12.901], [7.506, 3.908, 5.039], [1.042, 7.809, 10.032], [5.828, 10.355, 9.764], [3.308, 9.922, 7.257], [8.369, 6.386, 13.312], [5.055, 7.336, 6.095], [0.14, 8.448, 8.838], [8.025, 8.282, 9.734], [7.058, 6.105, 16.748], [8.419, 3.936, 14.163], [9.309, 9.209, 9.297], [4.151, 4.628, 13.368], [1.452, 8.335, 6.353], [1.031, 9.946, 8.354], [2.142, 6.454, 9.9], [4.622, 3.899, 10.139], [5.306, 8.948, 5.871], [2.581, 6.52, 11.418], [6.794, 9.143, 10.248], [5.923, 6.235, 5.229], [10.247, 4.506, 8.539], [1.723, 9.815, 6.932], [6.281, 4.722, 5.8], [6.855, 5.044, 7.29], [4.933, 3.802, 5.872], [8.547, 2.899, 7.208], [9.44, 5.187, 6.135], [0.447, 2.175, 7.802], [0.943, 2.064, 6.232], [4.836, 10.209, 6.83], [2.213, 2.399, 11.996], [9.289, 5.054, 13.394], [4.495, 9.037, 16.981], [2.466, 0.259, 19.467], [0.506, 6.593, 23.713], [0.5, 9.035, 23.774], [9.255, 2.647, 23.351], [2.251, 6.642, 21.754], [4.001, 6.592, 23.711], [2.252, 1.395, 21.77], [2.251, 7.888, 23.343], [2.125, 6.996, 19.401], [7.093, 2.962, 16.547], [9.252, 9.367, 21.961], [2.238, 6.996, 17.452], [5.754, 2.647, 23.352], [1.814, 4.089, 17.618], [5.901, 1.65, 19.692], [5.073, 7.825, 14.596], [9.36, 6.418, 19.613], [5.749, 6.646, 21.753], [0.558, 5.364, 20.15], [0.505, 5.23, 22.236], [2.252, 4.113, 21.954], [7.503, 9.035, 23.776], [0.503, 3.792, 23.77], [7.394, 0.208, 20.16], [9.252, 7.891, 23.344], [9.265, 5.252, 17.951], [2.505, 0.116, 17.503], [0.261, 7.738, 19.129], [3.478, 10.452, 14.849], [5.789, 0.755, 15.494], [7.473, 4.247, 18.188], [4.003, 10.482, 22.252], [4.376, 0.244, 20.168], [9.255, 6.643, 21.757], [1.643, 7.027, 13.266], [7.504, 10.483, 22.254], [5.754, 4.118, 21.957], [7.504, 1.35, 23.729], [2.253, 2.645, 23.352], [0.502, 10.482, 22.253], [9.256, 4.113, 21.952], [7.506, 5.229, 22.233], [0.506, 1.348, 23.729], [4.001, 9.033, 23.772], [9.328, 0.995, 19.568], [4.004, 1.347, 23.728], [3.229, 5.732, 14.12], [7.28, 9.132, 16.295], [7.644, 5.216, 20.004], [0.56, 10.514, 20.108], [5.754, 9.371, 21.964], [7.506, 3.792, 23.767], [5.753, 1.399, 21.77], [5.752, 7.889, 23.343], [0.889, 10.376, 14.579], [7.56, 0.868, 16.845], [10.432, 2.596, 19.393], [4.002, 5.229, 22.235], [2.252, 9.368, 21.961], [3.267, 5.152, 19.585], [9.254, 1.394, 21.771], [7.942, 7.846, 18.727], [7.501, 6.595, 23.707], [3.11, 8.684, 19.535], [1.547, 3.631, 19.504], [2.994, 2.275, 19.315], [8.22, 1.167, 15.017], [4.002, 3.79, 23.768], [6.86, 2.757, 14.563], [3.822, 7.133, 15.81], [3.885, 4.003, 17.829], [9.475, 0.203, 13.543], [5.584, 3.528, 18.896], [7.8, 2.306, 18.853], [6.876, 3.603, 11.295], [5.409, 8.896, 19.31], [5.17, 3.791, 14.281], [9.227, 0.198, 17.726], [4.454, 5.454, 16.733], [0.255, 5.466, 13.989], [5.757, 0.524, 17.995], [7.974, 7.614, 16.935], [6.021, 9.586, 13.84], [8.063, 9.048, 13.016], [2.423, 9.813, 10.712], [4.259, 0.349, 16.516], [1.927, 7.698, 15.088], [3.994, 2.137, 16.819], [9.638, 7.536, 16.298], [0.89, 9.07, 16.698], [0.637, 5.634, 16.386]]}, "run_times": ["melt and quench of 2 cells with the learned potential PET-MAD, 64 runs (164 atoms): 2,000 to 4,723 s each on 4 vCPUs (AMD EPYC, Intel Xeon).", "r²SCAN relaxation, 128 runs (164 atoms): 108 to 701 s each on 16 vCPUs (AMD EPYC, Intel Xeon).", "HSE06 single point, 4 runs (164 atoms): 412 to 460 s each on 16 vCPUs (AMD EPYC)."]}